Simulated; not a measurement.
{"formula": "Mg3Bi2", "space_group": "P-3m1", "property": "the elastic constants, and the bulk, shear and Young's moduli", "method": {"name": "small strains, starting from the crystal as relaxed in revPBE+D3", "program": "our DFT code", "run_in": "revPBE+D3", "as_run": ["Our DFT code strained the relaxed crystal, in revPBE+D3."], "in_general": "The cell is strained slightly along each independent direction, its atoms are relaxed, and the elastic constants are read from the stresses, in the ground state's own method and magnetic order. The moduli are Hill's means for a dense polycrystal at 0 K. They say how a perfect crystal gives at first, and nothing of when it yields or breaks. Our DFT code, VASP or ABINIT gives the forces and stresses, and our own scripts fit the constants to them. Outside our DFT code they also relax the atoms, and they correct VASP's stress for its cutoff."}, "notes": ["Our DFT code strained the relaxed crystal, in revPBE+D3."], "structure": {"cell": {"a": 4.592, "c": 7.263}, "sites": [["Mg", "1a", 0, 0, 0], ["Mg", "2d", "1/3", "2/3", 0.3736], ["Bi", "2d", "1/3", "2/3", 0.7828]], "relaxed_in": "revPBE+D3", "starting_structure": "a calculated one from the Materials Project"}, "values": {"bulk_modulus_in_GPa": 44, "shear_modulus_in_GPa": 20, "Young's_modulus_in_GPa": 52}, "notes_on_the_results": {"notes": ["Elastic constants in GPa (atoms relaxed under strains of about 1%, x along a and y in the plane of a and b): C₁₁ = 69.1, C₁₂ = 38.3, C₁₃ = 24.0, C₃₃ = 80.9, C₄₄ = 21.2, C₁₄ = −1.1.", "A polycrystal, by Hill's mean: bulk modulus 43.5 GPa, shear modulus 19.9 GPa, Young's modulus 51.7 GPa, Poisson's ratio 0.30."]}, "run_times": {"this_calculation": ["Our DFT code, revPBE+D3 relaxation in a fixed cell for the elastic constants, 4 runs (5 atoms, 2,250 k-points, 3 steps): 13 to 32 s each on 16 vCPUs, summing to 77 s."]}}